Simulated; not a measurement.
{"formula": "CrB", "space_group": "Cmcm", "property": "formation and cohesive energy", "units": {"formation energy": "eV per atom", "cohesive energy": "eV per atom"}, "notes": ["The measured volume is a single paper's, mostly at room temperature, and other papers' can differ from it by 1 or 2%.", "These energies are for 0 K, without zero-point motion, and without spin–orbit coupling unless their method names it.", "The starting structure is a measured one from the Crystallography Open Database, with 4 atoms in the primitive cell.", "Each ground state has the lowest of a few collinear magnetic orders, which needn't be the real crystal's.", "A method without structure_from relaxed the crystal itself. Its time sums all of its runs on this crystal, with any search of magnetic orders. A method with structure_from starts from that ground state, whose runs its time leaves out, and so does one with relaxed_again_from, which then relaxes the crystal by its own method. Runs on elements and free atoms, which many crystals share, are mostly left out too. Machines differ, so like runs' times can differ severalfold. K-points are counted before symmetry."], "calculated": {"learned potentials": [{"method": "MACE-MPA-0 (a learned potential that was trained on PBE), at its own relaxed structure and not DFT's", "program": "UPET 0.3.1; MACE 0.3.16; ASE 3.30", "values": {"formation energy": -0.553}, "vCPU_hours": 0.28, "longest_run": "The learned potentials MACE-MPA-0, PET-MAD, PET-OMat and PET-OMATPES, relaxation in each (12 atoms): 28 s on 4 vCPUs (AMD EPYC)", "time_is_shared_with": ["PET-OMATPES", "PET-OMat"]}, {"method": "PET-OMat (a learned potential that was trained on PBE), at its own relaxed structure and not DFT's", "program": "UPET 0.3.1; MACE 0.3.16; ASE 3.30", "values": {"formation energy": -0.531}, "vCPU_hours": 0.28, "longest_run": "The learned potentials MACE-MPA-0, PET-MAD, PET-OMat and PET-OMATPES, relaxation in each (12 atoms): 28 s on 4 vCPUs (AMD EPYC)", "time_is_shared_with": ["PET-OMATPES", "MACE-MPA-0"]}, {"method": "PET-OMATPES (a learned potential that was trained on r²SCAN), at its own relaxed structure and not DFT's", "program": "UPET 0.3.1; MACE 0.3.16; ASE 3.30", "notes": ["In our tests against r²SCAN, PET-OMATPES's formation energies were typically 0.2 eV too low for each Cr (with a scatter of 0.15)."], "values": {"formation energy": -0.538}, "vCPU_hours": 0.28, "longest_run": "The learned potentials MACE-MPA-0, PET-MAD, PET-OMat and PET-OMATPES, relaxation in each (12 atoms): 28 s on 4 vCPUs (AMD EPYC)", "time_is_shared_with": ["PET-OMat", "MACE-MPA-0"]}], "the local density approximation": [{"method": "LDA", "program": "our DFT code", "notes": ["Its PAW files were made for PBE, and in tests two programs' LDA formation energies typically differed by 0.01 eV per atom, and by 0.02 in oxides."], "values": {"formation energy": -0.577}, "volume_above_measured_percent": -7.1, "magnetic_order": "none", "vCPU_hours": 0.2, "longest_run": "Our DFT code, LDA relaxation (4 atoms, 1,200 k-points, 7 steps): 9 s on 4 vCPUs (AMD EPYC)"}], "GGAs": [{"method": "AM05", "program": "VASP 6.6.1", "values": {"formation energy": -0.599}, "volume_above_measured_percent": -5.2, "magnetic_order": "none"}, {"method": "BLYP", "program": "our DFT code", "values": {"formation energy": -0.39}, "volume_above_measured_percent": 0.8, "magnetic_order": "none", "vCPU_hours": 0.44, "longest_run": "Our DFT code, BLYP relaxation (8 atoms, 486 k-points, spin-polarised, 12 steps): 31 s on 16 vCPUs (AMD EPYC)"}, {"method": "PBE", "program": "VASP 6.6.1", "values": {"formation energy": -0.524}, "volume_above_measured_percent": -2.3, "magnetic_order": "none"}, {"method": "PBE", "program": "our DFT code", "values": {"formation energy": -0.526}, "volume_above_measured_percent": -2.4, "magnetic_order": "none", "vCPU_hours": 0.23, "longest_run": "Our DFT code, PBE single point (8 atoms, 486 k-points, spin-polarised, light settings): 10 s on 4 vCPUs (AMD EPYC)"}, {"method": "PBEsol", "program": "our DFT code", "values": {"formation energy": -0.577}, "volume_above_measured_percent": -4.9, "magnetic_order": "none", "vCPU_hours": 0.23, "longest_run": "Our DFT code, PBEsol relaxation (4 atoms, 6,912 k-points, 7 steps): 13 s on 16 vCPUs (AMD EPYC)"}, {"method": "PBEsol", "program": "VASP 6.6.1", "values": {"formation energy": -0.576}, "volume_above_measured_percent": -4.8, "magnetic_order": "none"}, {"method": "revPBE", "program": "our DFT code", "values": {"formation energy": -0.51}, "volume_above_measured_percent": -1.1, "magnetic_order": "none", "vCPU_hours": 0.34, "longest_run": "Our DFT code, revPBE single point with band energies (4 atoms, 1,350 k-points, bands at 876 k-points): 15 s on 4 vCPUs (AMD EPYC)"}, {"method": "RPBE", "program": "our DFT code", "values": {"formation energy": -0.502}, "volume_above_measured_percent": -0.6, "magnetic_order": "none", "vCPU_hours": 0.39, "longest_run": "Our DFT code, RPBE relaxation (8 atoms, 486 k-points, spin-polarised, 10 steps): 20 s on 16 vCPUs (Intel Xeon)"}], "GGAs with dispersion forces": [{"method": "BEEF-vdW", "program": "VASP 6.6.1", "values": {"formation energy": -0.507}, "volume_above_measured_percent": -2.0, "magnetic_order": "none"}, {"method": "optB86b-vdW", "program": "VASP 6.6.1", "values": {"formation energy": -0.524}, "volume_above_measured_percent": -3.2, "magnetic_order": "none"}, {"method": "optB88-vdW", "program": "VASP 6.6.1", "values": {"formation energy": -0.471}, "volume_above_measured_percent": -2.2, "magnetic_order": "none"}, {"method": "PBE+D3", "program": "our DFT code", "values": {"formation energy": -0.573}, "volume_above_measured_percent": -4.9, "magnetic_order": "none", "vCPU_hours": 0.23, "longest_run": "Our DFT code, PBE+D3 relaxation (4 atoms, 1,200 k-points, 8 steps): 10 s on 4 vCPUs (AMD EPYC)"}, {"method": "rev-vdW-DF2", "program": "VASP 6.6.1", "values": {"formation energy": -0.52}, "volume_above_measured_percent": -3.3, "magnetic_order": "none"}, {"method": "revPBE+D3", "program": "our DFT code", "values": {"formation energy": -0.607}, "volume_above_measured_percent": -6.0, "magnetic_order": "none", "vCPU_hours": 0.22, "longest_run": "Our DFT code, revPBE+D3 single point (8 atoms, 486 k-points, spin-polarised, light settings): 9 s on 4 vCPUs (AMD EPYC)"}, {"method": "rVV10", "program": "VASP 6.6.1", "values": {"formation energy": -0.467}, "volume_above_measured_percent": -1.5, "magnetic_order": "none"}, {"method": "vdW-DF-cx", "program": "VASP 6.6.1", "values": {"formation energy": -0.549}, "volume_above_measured_percent": -3.9, "magnetic_order": "none"}, {"method": "vdW-DF2", "program": "VASP 6.6.1", "values": {"formation energy": -0.344}, "volume_above_measured_percent": 1.7, "magnetic_order": "none"}, {"method": "vdW-DF3-opt2", "program": "VASP 6.6.1", "values": {"formation energy": -0.524}, "volume_above_measured_percent": -3.6, "magnetic_order": "none"}, {"method": "BEEF-vdW, with its ensemble's spread", "program": "VASP 6.6.1", "relaxed_again_from": "r²SCAN", "uncertainty_of_the_calculation": {"formation energy": 0.12}, "values": {"formation energy": -0.507}}], "meta-GGAs": [{"method": "LAK", "program": "VASP 6.6.1", "values": {"formation energy": -0.281}, "volume_above_measured_percent": 0.7, "magnetic_order": "antiferromagnetic"}, {"method": "MS2", "program": "VASP 6.6.1", "notes": ["In our tests on magnetic metals, MS2's runs in VASP on one structure settled in states up to 0.17 eV per atom apart."], "values": {"formation energy": -0.36}, "volume_above_measured_percent": -3.8, "magnetic_order": "antiferromagnetic, undecided"}, {"method": "revTPSS", "program": "VASP 6.6.1", "notes": ["In our tests this functional took one or more elements, which it isn't run on, to energies that seem too low by over 0.1 eV per atom. A compound could do the same."], "values": {"formation energy": -0.572}, "volume_above_measured_percent": -4.5, "magnetic_order": "none"}, {"method": "r²SCAN", "program": "our DFT code", "values": {"formation energy": -0.417, "cohesive energy": 5.26}, "volume_above_measured_percent": -3.3, "magnetic_order": "antiferromagnetic", "vCPU_hours": 1.1, "longest_run": "Our DFT code, r²SCAN relaxation (8 atoms, 486 k-points, spin-polarised, 9 steps): 35 s on 16 vCPUs (AMD EPYC)"}, {"method": "r²SCAN", "program": "VASP 6.6.1", "values": {"formation energy": -0.42, "cohesive energy": 5.24}, "volume_above_measured_percent": -3.2, "magnetic_order": "antiferromagnetic"}, {"method": "r²SCAN", "program": "ABINIT 10.8.3", "values": {"formation energy": -0.419}, "volume_above_measured_percent": -3.4, "magnetic_order": "antiferromagnetic"}, {"method": "r²SCAN+D3", "program": "our DFT code", "values": {"formation energy": -0.451}, "volume_above_measured_percent": -4.6, "magnetic_order": "antiferromagnetic", "vCPU_hours": 1.0, "longest_run": "Our DFT code, r²SCAN+D3 single point with band energies (8 atoms, 3,456 k-points, bands at 924 k-points, spin-polarised): 54 s on 16 vCPUs (AMD EPYC)"}, {"method": "r²SCAN+D4", "program": "our DFT code", "values": {"formation energy": -0.464}, "volume_above_measured_percent": -4.3, "magnetic_order": "antiferromagnetic", "vCPU_hours": 0.91, "longest_run": "Our DFT code, r²SCAN+D4 single point with band energies (8 atoms, 3,456 k-points, bands at 924 k-points, spin-polarised): 24 s on 16 vCPUs (AMD EPYC)"}, {"method": "r²SCAN+rVV10", "program": "our DFT code", "values": {"formation energy": -0.437, "cohesive energy": 5.46}, "volume_above_measured_percent": -3.8, "magnetic_order": "antiferromagnetic", "vCPU_hours": 0.96, "longest_run": "Our DFT code, r²SCAN+rVV10 relaxation (8 atoms, 1,400 k-points, spin-polarised, 5 steps): 25 s on 16 vCPUs (AMD EPYC)"}, {"method": "r²SCAN-L", "program": "VASP 6.6.1", "notes": ["In our tests this functional took one or more elements, which it isn't run on, to energies that seem too low by over 0.1 eV per atom. A compound could do the same."], "values": {}, "volume_above_measured_percent": -3.0, "magnetic_order": "none"}, {"method": "SCAN", "program": "VASP 6.6.1", "values": {"formation energy": -0.377}, "volume_above_measured_percent": -3.7, "magnetic_order": "antiferromagnetic"}], "hybrid functionals": [{"method": "B3LYP", "program": "our DFT code", "values": {"formation energy": -0.075}, "volume_above_measured_percent": -0.3, "magnetic_order": "antiferromagnetic", "vCPU_hours": 21, "longest_run": "Our DFT code, B3LYP single point (8 atoms, 384 k-points, spin-polarised): 32 min on 16 vCPUs (Intel Xeon)"}, {"method": "HSE06", "program": "our DFT code", "values": {"formation energy": -0.096}, "volume_above_measured_percent": -2.2, "magnetic_order": "antiferromagnetic", "vCPU_hours": 15, "longest_run": "Our DFT code, HSE06 relaxation (8 atoms, 384 k-points, spin-polarised, 5 steps): 18 min on 16 vCPUs (AMD EPYC)"}, {"method": "HSE06+D3", "program": "our DFT code", "values": {"formation energy": -0.198}, "volume_above_measured_percent": -5.7, "magnetic_order": "antiferromagnetic", "vCPU_hours": 17, "longest_run": "Our DFT code, HSE06+D3 relaxation (8 atoms, 384 k-points, spin-polarised, 5 steps): 26 min on 16 vCPUs (AMD EPYC)"}, {"method": "HSEsol", "program": "our DFT code", "values": {"formation energy": -0.197}, "volume_above_measured_percent": -4.7, "magnetic_order": "antiferromagnetic", "vCPU_hours": 16, "longest_run": "Our DFT code, HSEsol single point (8 atoms, 384 k-points, spin-polarised): 20 min on 16 vCPUs (AMD EPYC)"}, {"method": "PBE0", "program": "our DFT code", "values": {"formation energy": -0.091}, "volume_above_measured_percent": -2.5, "magnetic_order": "ferrimagnetic", "vCPU_hours": 25, "longest_run": "Our DFT code, PBE0 relaxation (8 atoms, 384 k-points, spin-polarised, 8 steps): 37 min on 16 vCPUs (AMD EPYC)", "notes_on_the_results": {"notes": ["Its ground state is ferrimagnetic by opposed spins, unequal in size or number, on sites that are all alike in the starting structure."]}}, {"method": "r²SCAN0", "program": "our DFT code", "values": {"formation energy": -0.129}, "volume_above_measured_percent": 14.8, "magnetic_order": "antiferromagnetic", "vCPU_hours": 22, "longest_run": "Our DFT code, r²SCAN0 relaxation (8 atoms, 384 k-points, spin-polarised, 11 steps): 30 min on 16 vCPUs (AMD EPYC)"}, {"method": "r²SCANh", "program": "our DFT code", "values": {"formation energy": -0.227}, "volume_above_measured_percent": -2.9, "magnetic_order": "antiferromagnetic", "vCPU_hours": 12, "longest_run": "Our DFT code, r²SCANh relaxation (8 atoms, 384 k-points, spin-polarised, 5 steps): 16 min on 16 vCPUs (AMD EPYC)"}], "the RPA": [{"method": "RPA", "program": "VASP 6.6.1", "structure_from": "r²SCAN", "magnetic_order_of_its_ground_state": "antiferromagnetic", "uncertainty_of_the_calculation": {"formation energy": 0.05, "cohesive energy": 0.08}, "notes": ["In our two tests on magnetic alloys the RPA was no surer than r²SCAN.", "The RPA's orbitals, r²SCAN's and not PBEsol's, were chosen here partly because they matched measured energies and volumes slightly better, in tests that may have included this crystal."], "values": {"formation energy": -0.48, "cohesive energy": 5.09}}]}, "without_a_value": [{"methods": ["PBE+U in our DFT code"], "why": "Our set-up doesn't run it: PBE+U's Hubbard U and elements' energies were fitted to oxides, and don't hold in an alloy."}, {"methods": ["OFR2 in VASP"], "why": "Our set-up doesn't run it."}, {"methods": ["AFQMC on cohesion, on r²SCAN in our DFT code"], "why": "Our set-up doesn't run it: As it's set up here, AFQMC walks closed shells at one k-point, so it takes only an insulator without moments, and this crystal isn't one."}, {"methods": ["diffusion Monte Carlo on cohesion, on r²SCAN in our DFT code"], "why": "Our set-up doesn't run it: As it's set up here, diffusion Monte Carlo takes only an insulator without moments, and this crystal isn't one."}]}